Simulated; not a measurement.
{"material": "amorphous SiO₂/largely crystalline HfO₂ with an oxide layer of Sc", "family": "dipole layers between amorphous silica and largely crystalline hafnia", "design": {"dopant": "Sc", "codopant": null, "share": 50}, "added_cations_1e14_per_cm2": {"Sc": 7.26}, "method": "Learned potentials made this structure. NEP89 quenched the two films, and PET-MAD relaxed them, and then, with every mass set to 25 u, melted the middle of the stack at 5000 K, held it at 3200 K for 4.5 ps, cooled it to 1400 K in 9 ps and then to 100 K, and relaxed it. r²SCAN at 500 eV (PAW, Γ point, dipole correction) then relaxed it for up to 12 steps, towards 0.12 eV/Å. Atoms tagged 0 stayed where the potentials put them, and those tagged 2 moved as one body. The undoped stacks' and crystalline oxides' values were calculated beforehand in the DFT code, with the same PAW files. A threshold shift is the vacuum step of a blank, which is the same stack with a layer of HfO₂, less this stack's.", "check_against_measurements": "This method missed its check: for six elements, differences between mean shifts were 0.32 V off, where 0.25 was allowed and predicting no change gives 0.44. That supports a large change's direction, and not its size. The other quantities are unchecked. Measured with Sc alone, in other stacks: −0.05 V for a whole film of its oxide, with fixed charge taken out (Adachi et al., ECS Transactions 11(4), 157, 2007).", "limits": "There is no silicon channel, gate metal or fixed charge, and the layer was put at the interface by hand. The potentials have no explicit long-range electrostatics. PET-MAD's energies favour large dipoles more than r²SCAN's do, so it probably exaggerates differences between layers. The slab's free faces can set its gap. The melt's height is fixed by an assumed volume for each oxide, which the added thickness mostly repeats.", "note": "This is one small glass. Its step scatters from glass to glass by 0.6 to 1.2 V, depending on the layer, so only the mean of many is a prediction. A state's shares are as the DFT code divides it among the atoms, and another division would give other shares.", "zero_of_the_shifts": "The blank only adds HfO₂ to HfO₂, which should shift nothing, yet its vacuum step lies 0.26 ± 0.05 V from that of the stack with no layer, for an unknown cause. So the zero of these shifts is unsure by about that much, and those from the blank were mostly more negative than the measured ones. This layer's mean shift is negative from the blank and positive from the stack with no layer, so the calculation doesn't show which way it moves a threshold.", "threshold_shift_of_all_cells_V": {"mean": -0.062, "standard_error": 0.065, "cells": 127, "mean_from_the_stack_with_no_layer": 0.209}, "r2SCAN": {"vacuum_step_hafnia_less_silica_eV": -0.973, "slab_gap_eV": 3.841, "highest_filled_state_shares": {"Si": 0.0, "O": 0.95, "Hf": 0.05, "Sc": 0.0}, "lowest_empty_state_shares": {"Si": 0.01, "O": 0.28, "Hf": 0.17, "Sc": 0.54}, "threshold_shift_V": -0.431, "largest_force_left_eV_per_angstrom": 0.061, "dopants": {"Sc": {"effective_coordination_number": 4.56, "oxygen_bond_angstrom": 2.052, "share_of_its_oxygens_on_Si": 0.47, "share_of_its_oxygens_on_Hf": 0.57}}, "Si_O_Si_bridges": 40, "oxygens_on_one_Si": 16, "O_O_bonds": 0}, "structure_from_the_learned_potentials": {"cell_angstrom": [10.5, 10.5, 28.0], "elements": "Si O Si O O Si Si O Si O O O O Si O Si O O O O Si O Si O O Si Si Si O O O O Si O O Si O O O Si O O O Si O Si O O O O O O O Si Si O O O O O O O Si Si Si O Si O O Si O O O Hf O O O Hf Hf O Hf O O O O O O O O O O Hf O O O Hf O O O Hf O O O O O Hf O O O Hf O Hf O Hf Hf O Hf O O O O O Hf Hf O Hf Hf O O O Hf O Hf Hf O O Hf O O O Hf O Hf Hf O Sc O O Sc O Sc Sc O Sc O O O O O Sc Sc O O Sc", "tags": "00001100011011111111101000011110101011010100110101001100111000000000110012211121221212212221111111212211222122122122121112221111221221122122211111111111111111111111", "positions_angstrom": [[4.75, 7.036, 8.404], [2.42, 5.132, 5.658], [0.911, 1.338, 5.923], [9.968, 1.146, 5.154], [0.149, 10.146, 12.182], [7.634, 5.974, 8.946], [4.015, 5.354, 6.036], [6.361, 6.863, 8.614], [9.177, 10.267, 5.587], [0.132, 8.274, 9.963], [5.15, 0.068, 11.636], [8.077, 5.046, 7.757], [0.252, 4.28, 12.881], [6.024, 1.376, 11.214], [7.53, 5.017, 10.269], [9.241, 7.77, 10.59], [3.306, 4.443, 9.878], [9.359, 6.42, 11.594], [4.409, 0.754, 8.884], [2.239, 8.779, 8.899], [1.855, 4.697, 9.153], [4.184, 5.686, 7.645], [3.371, 7.493, 11.316], [8.884, 2.545, 7.869], [4.571, 6.675, 5.248], [6.017, 2.934, 6.011], [1.333, 4.062, 6.252], [8.526, 9.66, 16.531], [2.254, 6.42, 11.763], [6.822, 6.638, 12.163], [2.813, 8.987, 11.626], [9.097, 10.41, 7.227], [0.913, 3.418, 11.661], [2.568, 8.235, 5.267], [4.673, 4.972, 12.113], [8.727, 3.839, 6.895], [8.426, 8.777, 11.513], [6.767, 1.262, 9.744], [7.56, 3.459, 5.806], [7.985, 5.559, 11.724], [10.188, 4.301, 6.258], [10.386, 2.131, 11.803], [1.618, 2.688, 5.417], [0.97, 7.788, 8.62], [1.366, 6.211, 8.834], [0.27, 0.7, 10.959], [4.386, 8.223, 7.344], [1.761, 0.998, 10.493], [6.209, 0.022, 7.263], [9.762, 0.7, 9.675], [0.701, 8.116, 7.085], [10.209, 9.089, 5.066], [0.759, 4.041, 10.189], [3.894, 3.818, 11.255], [6.171, 10.5, 5.633], [0.667, 1.459, 7.523], [8.681, 7.151, 9.204], [2.504, 3.436, 12.098], [4.169, 7.263, 9.929], [5.818, 1.536, 5.171], [7.659, 10.104, 5.057], [1.819, 3.884, 7.773], [4.148, 8.184, 5.721], [5.887, 1.155, 8.372], [1.2, 8.951, 5.781], [4.926, 4.071, 5.618], [9.696, 1.158, 8.113], [5.078, 9.391, 5.131], [7.915, 4.413, 12.84], [5.412, 6.197, 12.853], [1.77, 10.483, 5.793], [5.759, 2.565, 7.581], [7.026, 5.952, 16.748], [4.417, 2.581, 22.519], [0.417, 9.585, 20.93], [6.813, 4.369, 19.298], [4.234, 6.146, 16.847], [5.996, 9.509, 18.732], [7.083, 7.831, 21.416], [1.799, 0.802, 19.265], [4.42, 6.08, 22.518], [3.274, 0.832, 22.941], [2.017, 9.603, 17.087], [5.716, 7.83, 22.888], [9.572, 4.889, 15.847], [0.419, 6.083, 20.93], [5.667, 9.584, 20.932], [9.314, 8.786, 15.384], [0.464, 4.331, 22.885], [8.193, 2.581, 21.127], [8.195, 6.082, 21.125], [3.999, 4.202, 16.254], [7.038, 7.824, 19.315], [9.358, 4.675, 18.569], [4.178, 3.389, 18.181], [3.063, 7.728, 17.35], [8.103, 0.469, 15.709], [9.517, 9.946, 17.792], [8.523, 4.332, 22.938], [0.508, 5.958, 18.773], [5.664, 2.583, 20.932], [3.275, 7.832, 22.94], [2.924, 2.188, 16.376], [8.434, 6.639, 14.432], [0.414, 2.58, 20.928], [9.669, 2.58, 22.515], [3.273, 4.332, 22.943], [7.088, 8.944, 16.984], [5.715, 4.33, 22.888], [9.671, 9.58, 22.519], [6.728, 0.796, 19.368], [9.668, 6.08, 22.516], [0.467, 0.832, 22.887], [1.639, 5.574, 13.467], [1.832, 4.332, 21.414], [2.945, 9.582, 21.128], [3.503, 0.304, 16.028], [5.667, 6.081, 20.931], [7.379, 2.559, 17.452], [9.431, 7.065, 17.818], [1.695, 4.419, 19.162], [8.525, 0.833, 22.943], [4.419, 9.582, 22.517], [7.082, 0.832, 21.417], [5.676, 3.532, 15.518], [0.764, 9.727, 18.693], [7.708, 6.066, 18.563], [8.196, 2.892, 14.993], [2.942, 2.582, 21.13], [2.946, 6.08, 21.128], [5.9, 2.622, 18.838], [5.715, 0.833, 22.89], [1.832, 0.831, 21.413], [10.0, 6.86, 15.828], [4.293, 8.596, 18.615], [8.194, 9.582, 21.134], [1.834, 7.832, 21.414], [2.779, 4.776, 14.764], [8.525, 7.829, 22.942], [0.466, 7.833, 22.886], [7.081, 4.332, 21.414], [1.321, 6.496, 16.941], [6.504, 1.642, 15.758], [9.241, 3.309, 17.054], [4.181, 8.662, 15.902], [1.445, 9.116, 13.187], [0.328, 2.367, 17.406], [7.19, 1.659, 12.319], [5.84, 7.509, 15.82], [6.33, 8.706, 14.138], [4.71, 9.707, 13.357], [8.665, 2.607, 13.078], [4.448, 7.492, 12.595], [8.087, 8.323, 13.444], [0.873, 7.267, 14.2], [1.534, 7.841, 19.168], [5.052, 0.725, 14.669], [4.939, 2.625, 11.133], [2.736, 10.136, 14.19], [2.059, 2.582, 18.329], [7.482, 4.906, 14.971], [5.251, 0.741, 17.271], [5.676, 5.958, 14.405], [3.115, 10.237, 9.841]]}, "structure_after_r2SCAN": {"cell_angstrom": [10.5, 10.5, 28.0], "elements": "Si O Si O O Si Si O Si O O O O Si O Si O O O O Si O Si O O Si Si Si O O O O Si O O Si O O O Si O O O Si O Si O O O O O O O Si Si O O O O O O O Si Si Si O Si O O Si O O O Hf O O O Hf Hf O Hf O O O O O O O O O O Hf O O O Hf O O O Hf O O O O O Hf O O O Hf O Hf O Hf Hf O Hf O O O O O Hf Hf O Hf Hf O O O Hf O Hf Hf O O Hf O O O Hf O Hf Hf O Sc O O Sc O Sc Sc O Sc O O O O O Sc Sc O O Sc", "tags": "00001100011011111111101000011110101011010100110101001100111000000000110012211121221212212221111111212211222122122122121112221111221221122122211111111111111111111111", "positions_angstrom": [[4.75, 7.036, 8.404], [2.42, 5.132, 5.658], [0.911, 1.338, 5.923], [9.968, 1.146, 5.154], [-0.062, 10.143, 12.176], [7.661, 6.017, 8.899], [4.015, 5.354, 6.036], [6.361, 6.863, 8.614], [9.177, 10.267, 5.587], [0.114, 8.386, 9.894], [5.111, 0.127, 11.569], [8.077, 5.046, 7.757], [0.213, 4.297, 12.804], [6.015, 1.428, 11.197], [7.614, 5.086, 10.229], [9.179, 7.921, 10.431], [3.29, 4.472, 9.862], [9.309, 6.655, 11.546], [4.398, 0.765, 8.858], [2.275, 8.729, 8.911], [1.838, 4.703, 9.148], [4.184, 5.686, 7.645], [3.302, 7.531, 11.268], [8.884, 2.545, 7.869], [4.571, 6.675, 5.248], [6.017, 2.934, 6.011], [1.333, 4.062, 6.252], [8.622, 9.995, 16.208], [2.216, 6.406, 11.654], [6.743, 6.744, 12.006], [2.729, 9.013, 11.606], [9.097, 10.41, 7.227], [0.921, 3.406, 11.634], [2.568, 8.235, 5.267], [4.672, 5.007, 12.078], [8.727, 3.839, 6.895], [8.249, 8.941, 11.202], [6.766, 1.277, 9.736], [7.56, 3.459, 5.806], [7.971, 5.726, 11.659], [10.188, 4.301, 6.258], [10.384, 2.134, 11.785], [1.618, 2.688, 5.417], [0.97, 7.788, 8.62], [1.316, 6.207, 8.842], [0.193, 0.687, 10.958], [4.386, 8.223, 7.344], [1.708, 0.911, 10.537], [6.209, 0.022, 7.263], [9.715, 0.723, 9.668], [0.701, 8.116, 7.085], [10.209, 9.089, 5.066], [0.747, 4.014, 10.16], [3.886, 3.852, 11.238], [6.171, 10.5, 5.633], [0.667, 1.459, 7.523], [8.734, 7.19, 9.057], [2.504, 3.414, 12.063], [4.181, 7.282, 9.927], [5.818, 1.536, 5.171], [7.659, 10.104, 5.057], [1.819, 3.884, 7.773], [4.148, 8.184, 5.721], [5.887, 1.155, 8.372], [1.2, 8.951, 5.781], [4.926, 4.071, 5.618], [9.696, 1.158, 8.113], [5.078, 9.391, 5.131], [7.933, 4.581, 12.763], [5.373, 6.289, 12.752], [1.77, 10.483, 5.793], [5.759, 2.565, 7.581], [7.129, 6.251, 16.556], [4.52, 2.936, 22.237], [0.52, 9.94, 20.648], [6.926, 4.688, 19.024], [4.318, 6.475, 16.64], [6.112, 9.863, 18.466], [7.186, 8.186, 21.134], [1.904, 1.139, 18.979], [4.522, 6.435, 22.236], [3.377, 1.187, 22.659], [2.084, 9.937, 16.818], [5.819, 8.185, 22.606], [9.716, 5.192, 15.603], [0.522, 6.438, 20.648], [5.77, 9.939, 20.65], [9.426, 9.088, 15.102], [0.567, 4.686, 22.603], [8.296, 2.936, 20.845], [8.298, 6.437, 20.843], [4.14, 4.546, 16.0], [7.142, 8.182, 19.038], [9.471, 5.017, 18.328], [4.286, 3.733, 17.905], [3.138, 8.062, 17.051], [8.18, 0.743, 15.298], [9.609, 10.322, 17.462], [8.626, 4.687, 22.656], [0.618, 6.303, 18.521], [5.767, 2.938, 20.65], [3.378, 8.188, 22.658], [3.006, 2.551, 16.117], [8.447, 6.932, 14.246], [0.517, 2.936, 20.646], [9.771, 2.936, 22.233], [3.375, 4.687, 22.661], [7.192, 9.301, 16.699], [5.817, 4.686, 22.606], [9.774, 9.936, 22.237], [6.846, 1.139, 19.096], [9.771, 6.436, 22.234], [0.57, 1.188, 22.605], [1.526, 5.702, 13.367], [1.935, 4.687, 21.132], [3.048, 9.938, 20.846], [3.527, 0.675, 15.801], [5.77, 6.436, 20.649], [7.496, 2.812, 17.216], [9.521, 7.412, 17.609], [1.808, 4.774, 18.897], [8.628, 1.189, 22.661], [4.522, 9.937, 22.235], [7.185, 1.187, 21.135], [5.782, 3.766, 15.282], [0.841, 10.079, 18.417], [7.812, 6.397, 18.359], [8.316, 3.186, 14.868], [3.045, 2.938, 20.848], [3.049, 6.436, 20.846], [6.004, 2.951, 18.568], [5.818, 1.188, 22.608], [1.934, 1.186, 21.131], [10.034, 7.171, 15.632], [4.414, 8.963, 18.247], [8.297, 9.937, 20.852], [1.936, 8.187, 21.132], [2.821, 5.05, 14.577], [8.628, 8.184, 22.66], [0.569, 8.188, 22.604], [7.184, 4.687, 21.132], [1.395, 6.843, 16.687], [6.566, 1.89, 15.523], [9.344, 3.619, 16.839], [4.21, 8.917, 15.521], [1.412, 9.33, 13.167], [0.441, 2.693, 17.144], [7.168, 1.76, 12.314], [5.932, 7.79, 15.608], [6.4, 8.895, 13.928], [4.678, 9.804, 13.326], [8.694, 2.756, 12.988], [4.368, 7.55, 12.549], [8.161, 8.603, 13.191], [0.907, 7.479, 14.028], [1.639, 8.204, 18.893], [5.094, 0.944, 14.475], [4.94, 2.675, 11.084], [2.7, 10.476, 14.023], [2.17, 2.939, 18.081], [7.567, 5.16, 14.799], [5.312, 1.078, 17.048], [5.697, 6.132, 14.306], [3.126, 10.243, 9.84]]}, "run_times": ["melt and quench of 2 cells with the learned potential PET-MAD, 64 runs (164 atoms): 3,988 to 5,623 s each on 4 vCPUs (AMD EPYC).", "r²SCAN relaxation, 127 runs (164 atoms): 100 to 1,087 s each on 16 vCPUs (AMD EPYC, Intel Xeon).", "HSE06 single point, 4 runs (164 atoms): 388 to 533 s each on 16 vCPUs (AMD EPYC)."]}